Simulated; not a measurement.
{"film": "amorphous In–Ga oxide (In:Ga = 1:5)", "defect": "an oxygen vacancy", "series": "Oxygen vacancies in amorphous In–Ga oxide (In:Ga = 1:5), from site to site", "method": "Plane-wave PAW DFT in our DFT code, at the one k-point (¼, ¼, ¼) and at the film's own fixed lattice. r²SCAN found the structures, with the middle of a smooth cutoff at 330 eV in the searches and then at 540 eV. HSE06, DD-PBE0 and HISS are single points at those structures, at 510 eV. DD-PBE0 has 1/ε∞ = 0.298 of exact exchange, by the film's calculated ε∞, and HISS is a double range-separated hybrid. An even number of electrons was relaxed without spin, and then tested for a lower magnetic state in r²SCAN, but in the hybrids only at saddles with a narrow gap. \"HSE06, relaxed\" is no single point, but has each structure converged again in HSE06. At each charge DFT relaxed starting structures about the site, and for a full shell that stayed there a learned potential proposed more. The lowest form at the site was taken, which needn't be the lowest in the cell. Where hops were searched, it then settled, step by step, into any lower minimum that it reaches with its electrons kept, either over less than 0.2 eV or, if that minimum is no hop away, by a way no higher than its lowest hop. Values are for the settled form unless they say otherwise. A vacancy lies at that O site of the perfect film which is left over when all O are matched to those by the least movement, so it can move while trapped electrons stay on some of the same metals. An ionised one often settles at another site, and its main level then includes that move. Annealing, which wasn't done, would let an ionised one find lower sites and the glass close up further about it, and so raise its levels. A formation energy has the Fermi level at the conduction edge, counts O from ½O₂ and H from ½H₂ at rest, and has Kumagai and Oba's correction for a charge's images. A level (q/q′) is the Fermi level at which those charges tie. Levels are counted from the same method's conduction edge in the perfect cell, with its atoms at rest, so a negative one is in the gap and a positive one in the band. That edge is at Γ, from a 2×2×2 mesh. Electrons that spread over more than a quarter of the atoms are the band's, and give no value. Atoms' shares and charges, lengths and harmonic wavenumbers are r²SCAN's. A free energy adds the ideal gas and three modes for each atom that comes or goes, and no other change in the film's vibrations or edges. To see whether the glass itself had relaxed, each full shell's form was undone, with any missing O put back in the best of up to 25 holes. A form one hop away wasn't, and may include such a gain. It's the end of one of the lowest few hops, and others may end lower. In, Ga and Zn count as bonded to O within 2.65, 2.35 and 2.5 Å, and to H within 2.45, 2.2 and 2.25. A bond to O is broken or made if it passes that by 0.15 Å on both sides. Coordinates are in Å from the O, the vacant site, the H or the middle of two H.", "film's_making": "The film is modelled by 8 cubic, periodic and stoichiometric cells of 180 atoms, with no surface and no hydrogen of their own. A learned potential cooled each from a melt, at 10 K/ps from 1,900 to 700 K, at no pressure. r²SCAN relaxed the cells to zero pressure, though a cube keeps a shear stress of about 1 GPa, and aged them: it put a vacancy (neutral, and +2) or a proton at each O, or a hydride beside each metal atom, relaxed, undid that and relaxed again, and kept any form that was over 0.04 eV lower with no O–O or metal–metal bond. A wider search can still find lower ones. A sputtered or ALD film isn't made so, and its structure may differ.", "known_errors": "At 34 sites r²SCAN's search was repeated with twice the effort and another seed. Of their 60 forms, 49 kept their energy within 0.05 eV. Seven came out lower, by up to 0.4 eV (about 30% of r²SCAN's gap), and four higher, by up to 0.75. Forms in five compositions were relaxed again in cells eight times as large, in r²SCAN at the lower cutoff and with no new search. Some bare vacancies then gave their electrons to the band, and fell by 0.4 to 1.5 eV (30% of r²SCAN's gap or more), so the small cell can hold forms that a film wouldn't. They were all three neutral ones whose filled level lay within 0.3 eV of the conduction edge, three of 13 from there to 0.7, and seven of nine at +1 within 0.6, but none of 13 deeper forms. With electrons kept at the defect, 39 levels moved by 0.05 eV (root mean square; 4% of that gap), and 81 formation energies by 0.06, but 20 others, in which more than five atoms move over 0.5 Å, by 0.18 (15%). At the same structures, 16 r²SCAN levels differed in VASP by 0.04 eV, and 40 formation energies by 0.07 (root mean squares; 3 and 5% of the gap). From each method's conduction edge, 29 levels lay on average 0.57 eV higher in r²SCAN than in the RPA with G₀W₀'s edge, and 0.40 higher in HSE06 (19 and 14% of G₀W₀'s gap). DD-PBE0's and HISS's differed from the RPA's by 2 and 5% of it (root mean squares), though their gaps are 17% wider. Where the ionised vacancy barely stays at its site, how far it settles depends on the search. ", "lab_check": "We found no measured thermodynamic level or formation energy of this defect in an amorphous film, so those and their trends with composition are unchecked. In crystalline ZnO, each method makes the vacancy deep, with no stable +1 charge, as is observed. Its filled level's depth there was 32% (1.0 eV) less than its absorption peak's energy in HSE06, which misses our bar of 0.8 eV, and 9 to 11% less in DD-PBE0 and HISS. With no bar set, 53 neutral vacancies' filled levels in amorphous InGaZnO₄ were compared with the mean optical depths of states in two sorts of transistor, which were put down to vacancies only by comparison with DFT. On average HSE06's were 17 and 31% too shallow, DD-PBE0's 36 and 13% too deep, and HISS's within 15%. HSE06's gap of amorphous InGaZnO₄ is 21% under measured ones, and DD-PBE0's and HISS's are 8 to 9% over.", "cell": {"atoms": "In12 Ga60 O108", "side_Å": 13.13, "film's_density_g/cm³": 5.5}, "site": "cell 6, site 127 (InGa2), an O that was chosen at random, apart from its cell's others", "that_O_in_the_perfect_film": {"its_metals_(and_how_many_O_each_has)": "Ga at 1.83 Å (4 O), Ga at 1.90 Å (5 O), In at 2.12 Å (6 O)", "Bader_charge_e": -1.33, "electron's_potential_energy_over_the_mean_at_O_eV": 0.1, "atoms_within_3.5_Å_xyz": "O 0.00 0.00 0.00; Ga 0.31 -1.80 0.06; Ga 0.30 0.86 -1.67; In -1.07 1.56 0.95; O -0.19 2.47 -0.87; O 2.00 -1.74 0.78; Ga 2.58 0.04 1.03; O 1.80 -0.12 -2.14; O -1.04 -2.46 1.13; O -1.28 0.41 -2.66; O 0.55 -2.57 -1.56; O 1.74 0.71 2.47; O -1.53 0.27 2.69; O -3.02 0.91 0.22; O 2.85 1.37 -0.22; Ga -1.32 -1.54 2.73"}, "cell's_gap_eV": {"r²SCAN": 1.68, "HSE06": 2.79, "DD-PBE0": 3.98, "HISS": 3.78, "HSE06, relaxed": 2.84}, "calculated_static_permittivity_in_the_correction": 11.8, "charges": [{"charge": "+2", "starting_structures": "25, of which 6 went to another place or bonding", "film's_change": {"furthest_move": "Ga by 0.90 Å", "move_over_0.5_Å": "2 Ga", "bonds_broken": "1 Ga–O", "bonds_made": "2 Ga–O"}, "atoms_within_3.5_Å_xyz": "Ga 0.33 0.94 -1.93; O -0.02 2.19 -0.65; In -1.17 1.69 1.04; Ga 0.66 -2.62 0.21; O 1.75 -0.17 -2.11; O -0.95 -2.39 1.09; O 2.11 -1.72 0.74; Ga 2.69 0.06 1.08; O 1.64 0.70 2.38; O -1.30 0.42 -2.67; O -1.49 0.31 2.66; O -2.94 0.88 0.18; O 2.89 1.35 -0.22; O 0.68 -2.72 -1.60; Ga -1.27 -1.51 2.70", "formation_energy_eV": {"r²SCAN": 5.03, "HSE06": 5.34, "DD-PBE0": 6.42, "HISS": 6.47, "HSE06, relaxed": 5.39}, "of_which_the_images'_correction_in_r²SCAN_eV": 0.5, "a_lower_form_one_hop_away": {"hop": "the vacancy moves", "barrier_in_r²SCAN_eV": 0.32, "formation_energy_eV": {"r²SCAN": 3.98, "HSE06": 4.24, "DD-PBE0": 5.28, "HISS": 5.27, "HSE06, relaxed": 4.27}}}, {"charge": "+1", "starting_structures": "6, of which 1 gave electrons to the conduction band", "trapped_electrons": {"of_the_highest_filled_level": "In with 5 O has 20% (and gains 0.30 e), Ga with 4 O has 10% (and gains 0.16 e)", "closest_of_those_metals": "In–Ga at 3.20 Å, against 3.04 in the perfect film"}, "film's_change": {"furthest_move": "Ga by 0.82 Å", "move_over_0.5_Å": "2 Ga", "bonds_broken": "1 Ga–O", "bonds_made": "2 Ga–O"}, "trapped_electrons'_Kohn–Sham_level_eV": {"r²SCAN": -0.28, "HSE06": -0.59, "DD-PBE0": -1.49, "HISS": -0.87, "HSE06, relaxed": -0.94}, "formation_energy_eV": {"r²SCAN": 5.04, "HSE06": 5.17, "DD-PBE0": 5.79, "HISS": 6.02, "HSE06, relaxed": 5.18}, "of_which_the_images'_correction_in_r²SCAN_eV": 0.14}, {"charge": "0", "starting_structures": "33", "trapped_electrons": {"of_the_highest_filled_level": "Ga with 3 O has 23% (and gains 0.72 e), In with 5 O has 17% (and gains 0.51 e)", "closest_of_those_metals": "Ga–In at 2.66 Å, against 3.04 in the perfect film"}, "film's_change": {"furthest_move": "O by 1.24 Å", "move_over_0.5_Å": "7 O, 4 Ga and 1 In", "bonds_broken": "4 In–O and 2 Ga–O", "bonds_made": "4 In–O and 4 Ga–O"}, "atoms_within_3.5_Å_xyz": "Ga 0.06 0.60 -1.24; In -0.34 1.54 1.21; O 1.65 -0.06 -2.12; Ga 0.62 -2.62 0.23; O -0.98 -2.38 1.09; Ga 2.60 -0.03 1.21; O 2.11 -1.81 0.79; O -1.25 0.25 -2.59; O 1.50 0.66 2.45; O 0.02 2.40 -1.75; O 0.62 -2.67 -1.58; O -1.44 0.30 2.82; O 3.01 1.22 -0.07; O -3.12 0.93 0.21; Ga -1.26 -1.49 2.70", "trapped_electrons'_Kohn–Sham_level_eV": {"r²SCAN": -1.58, "HSE06": -2.29, "DD-PBE0": -3.34, "HISS": -2.9, "HSE06, relaxed": -2.35}, "formation_energy_eV": {"r²SCAN": 3.9, "HSE06": 3.73, "DD-PBE0": 3.82, "HISS": 4.14, "HSE06, relaxed": 3.73}}], "level_(+2/0)_from_the_conduction_edge_eV": {"r²SCAN": -0.57, "HSE06": -0.81, "DD-PBE0": -1.3, "HISS": -1.17, "HSE06, relaxed": -0.83}, "that_level_with_the_lower_forms_one_hop_away_eV": {"r²SCAN": -0.04, "HSE06": -0.25, "DD-PBE0": -0.73, "HISS": -0.57, "HSE06, relaxed": -0.27}, "stable_charge_at_the_conduction_edge,_before_any_hop": {"r²SCAN": "0", "HSE06": "0", "DD-PBE0": "0", "HISS": "0", "HSE06, relaxed": "0"}, "those_methods_agree_on_it": true, "levels_with_every_charge_at_the_chosen_site_eV": {"(+2/+1)": {"r²SCAN": 0.01, "HSE06": -0.17, "DD-PBE0": -0.63, "HISS": -0.45, "HSE06, relaxed": -0.21}, "(+1/0)": {"r²SCAN": -1.14, "HSE06": -1.44, "DD-PBE0": -1.97, "HISS": -1.88, "HSE06, relaxed": -1.45}}, "correlation_energy_U_there,_the_second_electron's_level_less_the_first's_eV": {"r²SCAN": -1.16, "HSE06": -1.27, "DD-PBE0": -1.34, "HISS": -1.44, "HSE06, relaxed": -1.24}, "notes": ["At charge +1, in r²SCAN and HSE06, the highest filled level lies over the conduction edge or within 0.6 eV of it, so in a larger cell the band may take its electrons."], "note_on_the_runs": "A run of rough relaxations has up to four, with the time of all and the steps of the longest.", "run_times": ["rough r²SCAN relaxations of a search, in our DFT code, 38 runs (179 to 180 atoms): 87 to 2,419 s each on 4 vCPUs (AMD EPYC, Intel Xeon).", "relaxations with a learned potential, and not DFT, 2 runs (179 atoms): 7 s each on one shared H100.", "r²SCAN relaxation and single point, in our DFT code, 4 runs (179 to 180 atoms): 185 to 899 s each on 8 vCPUs (AMD EPYC, Intel Xeon).", "single points in HSE06, DD-PBE0, HISS, with the search for lower states, in our DFT code, 4 runs (179 to 180 atoms): 42 to 103 s each on one H100.", "HSE06 relaxation and single point, in our DFT code, 4 runs (179 to 180 atoms): 20 to 49 s each on one H100.", "the molecule O₂ in each method, in our DFT code (2 atoms): 52 s on one H200.", "r²SCAN force constants by finite differences, in our DFT code (180 atoms): 211 s on 8 vCPUs (AMD EPYC).", "single points in r²SCAN, HSE06, DD-PBE0, HISS, with the search for lower states, in our DFT code (180 atoms): 153 s on one H100.", "single points in HSE06, with the search for lower states, in our DFT code (180 atoms): 43 s on one H100."]}